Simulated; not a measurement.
{"material": "amorphous Si₆₇Al₃₃ oxide", "nominal_atomic_percent": {"Al": 11.64, "O": 64.73, "Si": 23.63}, "how_its_cells_were_made": "The learned potential PET-MAD-S 1.6 cooled 6 melts of about 102 atoms (starting temperature 3900 to 4500 K) at 87 to 98 K/ps, with its pressure corrected to DFT's, to 45% of their starting temperature, and then to 300 K in a few ps. VASP, in r²SCAN+rVV10 without spin, then relaxed each glass's atoms and volume at 0 K. Springs kept the hot anions from pairing. So fast a quench leaves more disorder than a real glass has, and the composition may really crystallise or unmix.", "cell": "Number 4 of 6. One cell's values scatter about the glass's.", "atoms_in_the_cell": {"Al": 12, "O": 66, "Si": 24}, "structure": {"method": "A learned potential's quench, last relaxed in r²SCAN+rVV10 by our DFT code.", "cubic_cell_side_angstrom": 11.481, "positions_angstrom": {"Al": [[2.69, 8.17, 7.52], [6.38, 1.14, 2.26], [9.31, 2.69, 1.0], [7.32, 8.68, 10.28], [4.18, 1.41, 4.96], [0.05, 3.92, 2.03], [0.98, 8.39, 4.55], [9.85, 9.66, 9.14], [10.44, 8.94, 2.87], [1.26, 6.94, 2.21], [9.64, 5.87, 2.21], [0.28, 7.63, 9.22]], "O": [[9.7, 4.05, 2.07], [10.52, 3.38, 5.14], [2.1, 1.79, 10.92], [6.06, 10.03, 7.5], [11.38, 7.67, 10.98], [0.9, 10.98, 7.14], [5.85, 9.85, 4.93], [5.94, 7.67, 6.49], [5.71, 4.13, 6.13], [10.4, 8.24, 8.39], [0.69, 5.99, 8.87], [9.75, 7.83, 1.69], [5.72, 0.94, 5.75], [7.25, 5.54, 10.3], [6.27, 1.53, 10.67], [1.27, 10.04, 4.79], [6.25, 11.29, 1.15], [6.5, 10.37, 10.11], [11.46, 5.72, 2.24], [4.17, 0.03, 10.98], [3.79, 3.06, 4.72], [0.34, 3.52, 9.89], [10.42, 5.93, 5.93], [3.69, 5.66, 5.44], [11.23, 10.67, 9.53], [4.02, 4.22, 1.26], [0.62, 2.8, 3.2], [9.9, 1.32, 3.82], [8.53, 10.57, 8.53], [2.91, 4.91, 10.37], [6.35, 5.39, 1.26], [7.23, 5.65, 7.54], [5.31, 4.84, 3.56], [9.74, 5.1, 9.35], [8.64, 3.46, 11.11], [6.57, 0.88, 8.28], [1.46, 3.97, 0.77], [6.14, 2.82, 2.04], [0.66, 8.56, 2.64], [3.77, 9.14, 6.61], [9.61, 10.42, 2.72], [9.31, 6.07, 0.24], [4.67, 5.06, 8.35], [11.19, 3.95, 7.51], [2.35, 11.37, 9.19], [7.37, 7.99, 8.7], [8.48, 1.28, 1.69], [9.06, 8.85, 10.72], [4.19, 1.9, 9.17], [2.46, 6.39, 1.13], [4.85, 6.38, 10.7], [8.47, 7.58, 6.17], [6.78, 7.79, 0.15], [1.51, 8.92, 8.64], [10.57, 8.19, 4.57], [1.85, 6.86, 3.9], [7.45, 0.24, 3.67], [2.97, 0.41, 5.61], [6.47, 3.35, 8.61], [0.53, 1.13, 5.24], [1.24, 4.82, 5.55], [8.95, 6.33, 3.75], [1.71, 7.44, 6.19], [5.04, 0.61, 3.45], [3.27, 7.12, 8.73], [11.09, 2.41, 0.67]], "Si": [[1.47, 11.37, 5.67], [2.17, 6.1, 5.32], [6.07, 11.4, 4.58], [5.78, 0.05, 11.16], [3.19, 0.94, 10.05], [6.03, 4.58, 7.64], [2.81, 4.97, 0.51], [11.26, 4.69, 8.92], [11.19, 4.53, 6.02], [5.46, 4.27, 2.05], [9.52, 6.98, 5.11], [1.08, 10.54, 8.65], [6.98, 10.85, 8.48], [6.29, 6.28, 11.39], [0.88, 2.8, 11.2], [4.63, 4.39, 4.96], [3.9, 5.88, 9.48], [9.9, 7.68, 0.07], [5.34, 9.17, 6.35], [5.84, 2.0, 9.16], [7.31, 7.25, 7.27], [8.98, 0.37, 2.97], [8.72, 4.94, 10.57], [11.19, 2.14, 4.34]]}}, "density": {"method": "The volume that VASP's r²SCAN+rVV10 gave after the learned potential's quench.", "known_error": "It was 4% from the measured density (root mean square) in 45 oxide glasses and dense films.", "g_per_cm3": 2.25}, "thermal_conductivity": {"method": "Calculated by the harmonic theory of Allen and Feldman, in r²SCAN+rVV10 without spin, by our plane-wave PAW DFT code. That relaxed the cell's atoms again at its volume, to 0.003 eV/Å, and found its force constants by perturbation theory, at 500 eV and Γ. They were interpolated to 4×4×4 wavevectors, with the long-ranged forces of the Born charges. A mode's diffusivity sums its couplings to the others by the heat flux, and we gave that sum's delta function a Gaussian's standard deviation of 1.5 meV, which is four spacings of the lower half of the modes. The modes have Bose–Einstein statistics, and the structure is frozen at every temperature. Anharmonicity, the long free paths of sound waves, any electrons' heat and a film's interfaces are left out.", "known_error": "It usually reads low, and it failed its check on films. For about 55 bulk oxide glasses at room temperature, it gave a median 0.8 of the measured value, and 0.65 to 1.1 for eight in ten. About a quarter of those were measured as diffusivities, which we multiplied by our own heat capacities. For 19 oxide and nitride films the median was 0.8 too, but that range was 0.5 to 1.6, and it predicted the changes between one laboratory's films no better than assuming none. In–Zn and In–Ga–Zn oxides read 0.45 to 0.75, and no oxide of Hf or Zr could be checked. Other temperatures are nearly unchecked, and the cold values can be much lower still, as Si₃N₄'s was at 100 K.", "at_300_k_w_per_m_k": 0.908, "along_x_y_and_z_at_300_k_w_per_m_k": [0.848, 0.961, 0.916], "by_temperature_w_per_m_k": {"100 K": 0.449, "150 K": 0.626, "200 K": 0.751, "250 K": 0.841, "300 K": 0.908, "400 K": 0.999, "500 K": 1.06, "600 K": 1.09}}, "dielectric_response": {"method": "Perturbation theory in r²SCAN+rVV10 by our DFT code, on a shifted 2×2×2 mesh, with the ions' part from the harmonic modes at Γ. One soft mode can dominate that part in a cell.", "known_error": "These weren't themselves checked against measurements. In 356 oxide cells both constants were a median 2% above those of a method in VASP, whose static constant erred by about 25% against measured oxides. That one was 1.6 to 1.8 times too high for five of nine films with much La or Zr, and only 0.4 to 0.6 of the four highest measured constants, those of Nb₂O₅, SrTa₂O₆, LaLuO₃ and a bismuth borate.", "electronic_dielectric_constant": 2.19, "static_dielectric_constant": 4.41, "mean_born_charges_e": {"Al": 2.61, "O": -1.63, "Si": 3.17}}, "run_times": ["r²SCAN+rVV10 relaxation, perturbation theory with a field and Allen–Feldman sums in our DFT code (102 atoms): 482 s on 16 vCPUs (AMD EPYC)."]}